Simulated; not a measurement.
{"formula": "K2CrO3(SO4)", "space_group": "P2_1/c", "property": "refractive index and optical absorption", "method": {"name": "r²SCAN by independent particles, moved to HSE06's gap, without excitons, local fields, phonons or spin–orbit coupling", "program": "dft", "known_error": "In our tests on 54 crystals with direct gaps over 1.2 eV, it missed the refractive index measured below the gap by 3% on average, while Abbe numbers were about a quarter too high, and absorption near the edge was often only half the measured."}, "notes": ["The chromate ion also absorbs light below this gap, by an excitation within the ion, so the gap is no edge of absorption. The onsets and the Abbe number are then too high, and the index too low.", "The onsets share the error of HSE06's gap. We have no test on chromates, and in our tests on 35 oxides of other early transition metals with wide gaps, HSE06 lay 1.0 eV above the measured edge of absorption on average.", "Coordinates of k are in the reciprocal axes of the conventional cell.", "The remaining notes are on the crystal's structure and ground state.", "In a chromate or an alkali metal's vanadate, the gap in r²SCAN can be too wide, as four were by 15 to 23% in our tests."], "structure": {"cell": {"a": 7.351, "b": 7.347, "c": 14.634, "beta": 118.11}, "sites": [["K", "4e", 0.0255, 0.1144, 0.1555], ["K", "4e", 0.4523, 0.7207, 0.639], ["Cr", "4e", 0.0972, 0.1656, 0.42], ["S", "4e", 0.4917, 0.7125, 0.8847], ["O", "4e", 0.0321, 0.7039, 0.5435], ["O", "4e", 0.0357, 0.0074, 0.6402], ["O", "4e", 0.163, 0.219, 0.847], ["O", "4e", 0.3289, 0.0886, 0.5318], ["O", "4e", 0.3641, 0.5818, 0.8055], ["O", "4e", 0.3893, 0.7021, 0.4376], ["O", "4e", 0.4084, 0.1571, 0.1525]], "relaxed_in": "r²SCAN", "starting_structure": "a calculated one from the Materials Project"}, "values": {"refractive_index_at_long_wavelengths": 1.72, "electronic_permittivity": 2.98, "refractive_index_at_589_nm": 1.77, "refractive_index_at_589_nm_by_polarisation": {"at 59° from c": 1.72, "along b": 1.78, "at 31° from a": 1.79}, "birefringence_at_long_wavelengths": 0.062, "birefringence_at_589_nm": 0.065, "abbe_number": 24, "onset_of_direct_absorption_at_1_per_μm_eV": 4.07, "onset_above_band_gap_eV": 0.04, "onset_of_direct_absorption_at_10_per_μm_eV": 4.55, "direct_absorption_at_589_nm_per_μm": 0, "efficiency_of_an_ideal_solar_cell_0.5_μm_thick_by_direct_absorption_percent": 0.0}, "ground_state": {"method": "r²SCAN", "program": "dft", "energy_above_hull_meV_per_atom": 0, "magnetic_order": "none"}, "notes_on_the_results": {"notes": ["Every transition is moved up by 1.26 eV, which makes the least direct gap 4.03 eV, as in HSE06. That is also its band gap.", "The transition across r²SCAN's least direct gap, at the zone-boundary point k = (0.5, 0, 0), is forbidden or nearly so: its Kane energy 2|p|²/m is under 0.01 eV. The first transition at that point whose mean Kane energy is 1 eV or more lies 1.85 eV higher.", "Some polarisation reaches 1 per μm at 4.05 eV, and at 4.23 eV all of them do, a spread of 0.18 eV. The first polarisation lies at 21° from a and the last at 4° from c, 37° apart.", "Up to 11 eV, the mean ε₂, smoothed by 0.1 eV, has 7 peaks, of which the lowest in energy and the most prominent are 2.9 at 4.8 eV, 2.8 at 5.4 eV, 3.0 at 6.3 eV and 3.2 at 8.2 eV."]}, "run_times": {"this_property": ["HSE06 single point with band energies (44 atoms, 18 k-points, bands at 6 k-points): 40 s on 32 vCPUs (AMD EPYC).", "r²SCAN single point with independent-particle optics (44 atoms, 36 k-points, 18-point k-mesh for the optics, 323 bands, k·p interpolation between the k-points): 46 s on 16 vCPUs (AMD EPYC).", "r²SCAN single point with independent-particle optics (44 atoms, 36 k-points, 1 k-point for the optics, 92 empty bands): 37 s on 16 vCPUs (AMD EPYC).", "Together these used 43 vCPU-minutes."]}}